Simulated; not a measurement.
{"formula": "Fe2BiO", "space_group": "I4_1/amd", "property": "magnetic moments under pressure", "method": {"name": "r²SCAN, from cells of slightly less and more volume with the shape and atoms relaxed, at 0 K", "program": "dft", "known_error": "In our tests of r²SCAN on three strongly magnetic metals, the net moment's fall with pressure was within 12% of the measured one in two of them, but three times too small in YFe₂, and in 29 crystals whose d ln m/d ln V was 1 or more, another meta-GGA found no magnetic order in half, and typically differed by a factor of two in the rest."}, "notes": ["The values leave out spin–orbit coupling.", "The remaining notes are on the crystal's structure and ground state.", "r²SCAN can give a metal moments that are too large, or that the real one lacks, and can choose the wrong order."], "caution": "Some of these results are doubtful; see the notes after them.", "structure": {"origin_choice": 2, "cell": {"a": 4.951, "c": 11.571}, "sites": [["Fe", "8c", 0, 0, 0], ["Bi", "4b", 0, 0.25, 0.375], ["O", "4a", 0, 0.75, 0.125]], "relaxed_in": "r²SCAN", "starting_structure": "a calculated one from the Alexandria database"}, "values": {"log_moment_slope_with_log_volume": 0.57, "hydrostatic_bulk_modulus_GPa": 83.5}, "ground_state": {"method": "r²SCAN", "program": "dft", "energy_above_hull_meV_per_atom": 403, "magnetic_order": "antiferromagnetic"}, "notes_on_the_results": {"notes": ["With 2% less and more volume (steps of 0.02 in ln V), and the shape and atoms relaxed, in the same magnetic order, the pressure changes by +1.73 and −1.61 GPa, which is a bulk modulus of 83.5 GPa. Each 1% of volume changes a by 0.41% and c by 0.18%.", "The integral of the spin density's size, which is 1.71 μB per atom, changes by −1.18% when squeezed and by +1.09% when stretched, so d ln m/d ln V is 0.57.", "Its elastic constants didn't settle whether the structure is mechanically stable, and these results are for it with its symmetry kept."]}, "run_times": {"this_property": ["r²SCAN relaxation in a fixed cell, 5 runs (8 atoms, 600 k-points, spin-polarised, 1 step): 13 to 24 s each on 16 vCPUs (AMD EPYC), summing to 93 s."]}}